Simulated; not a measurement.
{"material": "amorphous Si₈₉B₁₁ oxynitride with 62% N", "nominal_atomic_percent": {"B": 4.43, "N": 37.05, "O": 22.71, "Si": 35.82}, "how_its_cells_were_made": "The learned potential PET-MAD-S 1.6 cooled 6 melts of about 98 atoms (starting temperature 4000 to 4300 K) at 110 to 120 K/ps, with its pressure corrected to DFT's, to 45% of their starting temperature, and then to 300 K in a few ps. VASP, in r²SCAN+rVV10 without spin, then relaxed each glass's atoms and volume at 0 K. Springs kept the hot anions from pairing. So fast a quench leaves more disorder than a real glass has, and the composition may really crystallise or unmix.", "cell": "Number 2 of 6. One cell's values scatter about the glass's.", "atoms_in_the_cell": {"B": 5, "N": 37, "O": 22, "Si": 35}, "structure": {"method": "A learned potential's quench, last relaxed in r²SCAN+rVV10 by our DFT code.", "cubic_cell_side_angstrom": 10.587, "positions_angstrom": {"B": [[6.09, 4.68, 1.65], [8.54, 7.6, 2.19], [10.49, 5.86, 7.0], [7.7, 4.81, 0.65], [4.89, 9.09, 0.75]], "N": [[1.41, 8.27, 1.07], [5.79, 6.96, 3.74], [7.91, 10.17, 9.19], [7.18, 3.75, 1.47], [4.85, 4.56, 2.35], [9.63, 6.99, 1.48], [7.45, 7.1, 9.27], [5.6, 3.68, 6.69], [3.51, 1.9, 3.42], [7.42, 10.26, 3.88], [0.75, 7.04, 3.62], [10.27, 3.4, 8.66], [6.15, 9.25, 7.74], [8.58, 7.05, 3.5], [3.7, 9.41, 0.06], [1.71, 10.2, 9.5], [4.62, 6.11, 9.49], [9.64, 4.5, 3.43], [5.56, 6.6, 6.83], [7.47, 0.56, 1.28], [7.88, 0.32, 6.22], [5.22, 9.37, 2.23], [3.46, 4.95, 7.56], [7.43, 8.12, 5.61], [7.55, 2.48, 4.02], [2.87, 2.95, 1.33], [9.23, 5.62, 7.69], [5.87, 8.45, 10.51], [2.06, 2.4, 8.17], [6.63, 5.8, 0.91], [7.35, 5.22, 5.06], [3.32, 10.45, 7.6], [3.48, 7.2, 2.99], [8.78, 4.82, 10.35], [3.39, 8.04, 7.74], [4.37, 4.99, 4.97], [2.2, 4.53, 9.74]], "O": [[1.87, 8.54, 5.64], [0.27, 3.58, 0.9], [9.09, 3.44, 6.05], [7.75, 8.58, 1.76], [0.96, 4.98, 7.13], [6.14, 1.38, 8.1], [10.5, 6.89, 6.13], [5.67, 1.98, 2.14], [5.44, 1.12, 5.2], [10.16, 7.33, 9.57], [9.91, 9.15, 4.99], [9.1, 2.21, 2.08], [5.0, 3.4, 9.33], [9.78, 9.65, 0.41], [3.02, 10.57, 5.1], [7.63, 3.46, 8.33], [1.87, 0.34, 1.71], [1.78, 5.55, 1.72], [0.87, 2.37, 3.15], [3.26, 2.53, 5.89], [4.66, 8.74, 5.32], [9.21, 1.72, 10.25]], "Si": [[2.18, 1.76, 2.41], [1.9, 4.22, 0.77], [1.9, 7.11, 2.32], [3.92, 3.94, 6.25], [4.74, 8.29, 3.49], [5.89, 5.15, 5.92], [3.21, 9.29, 8.91], [7.03, 1.07, 4.85], [0.48, 7.96, 5.08], [8.32, 9.52, 5.18], [1.3, 3.86, 8.34], [7.09, 0.12, 7.74], [4.5, 5.8, 3.5], [6.09, 2.98, 8.14], [10.23, 3.18, 2.52], [6.03, 6.75, 10.25], [2.08, 9.8, 0.56], [10.38, 8.1, 0.42], [8.92, 6.26, 9.24], [3.85, 1.34, 4.95], [4.16, 6.54, 7.84], [5.96, 8.2, 6.44], [9.02, 3.93, 7.6], [3.17, 9.33, 6.24], [9.64, 3.29, 10.19], [6.94, 8.75, 9.22], [9.95, 6.19, 3.04], [8.63, 0.23, 0.04], [7.37, 2.18, 2.15], [6.93, 9.88, 2.29], [8.36, 3.88, 4.62], [4.36, 2.89, 2.32], [3.86, 4.58, 9.2], [7.31, 6.83, 4.49], [2.17, 0.84, 8.38]]}}, "density": {"method": "The volume that VASP's r²SCAN+rVV10 gave after the learned potential's quench.", "known_error": "It was 4% from the measured density (root mean square) in 45 oxide glasses and dense films.", "g_per_cm3": 2.67}, "thermal_conductivity": {"method": "Calculated by the harmonic theory of Allen and Feldman, in r²SCAN+rVV10 without spin, by our plane-wave PAW DFT code. That relaxed the cell's atoms again at its volume, to 0.003 eV/Å, and found its force constants by perturbation theory, at 500 eV and Γ. They were interpolated to 4×4×4 wavevectors, with the long-ranged forces of the Born charges. A mode's diffusivity sums its couplings to the others by the heat flux, and we gave that sum's delta function a Gaussian's standard deviation of 1.8 meV, which is four spacings of the lower half of the modes. The modes have Bose–Einstein statistics, and the structure is frozen at every temperature. Anharmonicity, the long free paths of sound waves, any electrons' heat and a film's interfaces are left out.", "known_error": "It usually reads low, and it failed its check on films. For about 55 bulk oxide glasses at room temperature, it gave a median 0.8 of the measured value, and 0.65 to 1.1 for eight in ten. About a quarter of those were measured as diffusivities, which we multiplied by our own heat capacities. For 19 oxide and nitride films the median was 0.8 too, but that range was 0.5 to 1.6, and it predicted the changes between one laboratory's films no better than assuming none. In–Zn and In–Ga–Zn oxides read 0.45 to 0.75, and no oxide of Hf or Zr could be checked. Other temperatures are nearly unchecked, and the cold values can be much lower still, as Si₃N₄'s was at 100 K.", "at_300_k_w_per_m_k": 1.18, "along_x_y_and_z_at_300_k_w_per_m_k": [1.12, 1.3, 1.1], "by_temperature_w_per_m_k": {"100 K": 0.453, "150 K": 0.712, "200 K": 0.911, "250 K": 1.06, "300 K": 1.18, "400 K": 1.33, "500 K": 1.43, "600 K": 1.49}}, "dielectric_response": {"method": "Perturbation theory in r²SCAN+rVV10 by our DFT code, on a shifted 2×2×2 mesh, with the ions' part from the harmonic modes at Γ. One soft mode can dominate that part in a cell.", "known_error": "These weren't themselves checked against measurements. In 356 oxide cells both constants were a median 2% above those of a method in VASP, whose static constant erred by about 25% against measured oxides. That one was 1.6 to 1.8 times too high for five of nine films with much La or Zr, and only 0.4 to 0.6 of the four highest measured constants, those of Nb₂O₅, SrTa₂O₆, LaLuO₃ and a bismuth borate.", "electronic_dielectric_constant": 3.23, "static_dielectric_constant": 6.29, "mean_born_charges_e": {"B": 2.0, "N": -2.2, "O": -1.94, "Si": 3.26}}, "run_times": ["r²SCAN+rVV10 relaxation, perturbation theory with a field and Allen–Feldman sums in our DFT code (99 atoms): 390 s on 16 vCPUs (AMD EPYC)."]}